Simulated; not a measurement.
{"formula": "Ba3Cu2Ag4", "space_group": "C2/m", "property": "surface energy and work function", "of": {"face": "(0 1 0)", "termination": "Ba3Cu2Ag4, with Ba3Cu2Ag4 at 2.34 Å beneath it as cut"}, "method": {"name": "r²SCAN on a slab", "program": "dft", "known_error": "In our r²SCAN tests, work functions were 0.2 eV too low on average and up to 0.7 (37 faces of 16 crystals), and five elements' mean surface energies within 21% of measurement; compounds' are untested."}, "notes": ["The surface stress is rough: in our test on one face of a metal, it went from 0.8 to 1.9 N/m with the mesh and the thickness.", "The cut breaks 14.8 Ba–Ag (3.46 to 3.52 Å), 7.4 Ba–Cu (3.50 to 3.51 Å), 3.7 Cu–Ag (2.65 Å) and 1.8 Ag–Ag (2.82 Å) bonds per nm², for the two new faces together.", "The slab is bare and stoichiometric. A learned potential (PET-OMat) chose its cut and starting positions, from which r²SCAN relaxed it. A reconstruction may have been missed, and no other thickness was tried."], "values": {"surface_energy_J_per_m2": 0.68, "work_function_eV": 2.82, "tensile_surface_stress_averaged_over_directions_N_per_m": 0.3, "outer_atoms_move_out_from_slab_middle_A": {"Ag": {"least": -0.09, "greatest": 0.02}, "Ba": -0.14, "Cu": -0.18}}, "structure": {"cell": {"a": 12.029, "b": 4.682, "c": 9.261, "beta": 103.94}, "sites": [["Ba", "2a", 0, 0, 0], ["Ba", "4i", 0.3328, 0, 0.3364], ["Cu", "4i", 0.3913, 0, 0.7207], ["Ag", "4i", 0.0576, 0, 0.3819], ["Ag", "4i", 0.282, 0, 0.9351]], "relaxed_in": "r²SCAN", "starting_structure": "a calculated one from the Alexandria database", "slab": {"atoms": 45, "thickness_A": 11.7, "surface_cell": {"a": 9.26, "b": 12.03, "gamma": 76.1}}}, "ground_state": {"method": "r²SCAN", "program": "dft", "energy_above_hull_meV_per_atom": 36, "magnetic_order": "none"}, "run_times": {"this_property": ["The learned potential PET-OMat, first guess at the structure, which DFT may not use (9 atoms): 7 s on 4 vCPUs (AMD EPYC).", "The learned potential PET-OMat, screening and relaxations of candidate slabs, 3 runs (at most 112 atoms): from 32 s (1 face) to 4.8 min (16 faces) on 16 vCPUs, summing to 6.0 min.", "r²SCAN relaxation in a fixed cell, 4 runs (cell with vacuum, 4 steps): from 47 s (18 atoms, 64 k-points) to 2.0 min (54 atoms, 16 k-points) on 16 vCPUs (Intel Xeon), summing to 5.7 min.", "r²SCAN single point, 8 runs: from 36 s (9 atoms, 864 k-points) to 1.9 min (54 atoms, 36 k-points, cell with vacuum) on 16 vCPUs (Intel Xeon), summing to 10 min.", "Together these used 5.9 vCPU-hours.", "These runs were for 4 cuts of its faces together."]}}